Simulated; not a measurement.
{"formula": "YPtGa", "space_group": "Pnma", "property": "plasma frequency and Fermi velocity", "method": {"name": "r²SCAN", "program": "The DFT code and BoltzTraP2 26.3.1", "known_error": "In our tests on 28 metals, its plasma frequencies missed the measured ones by 13% in the median and were mostly too high, most of all in the magnets Fe and FeSn, at 1.7 and 2.6 times the measured."}, "notes": ["BoltzTraP2 interpolated the bands from 1001 irreducible k-points. The sums over the Fermi surface are at 300 K, without spin–orbit coupling. The plasma frequency is Drude's, unscreened. All electrons are taken to have one mean free path λ, which isn't calculated. Correlations that make electrons heavier are left out."], "caution": "The crystal's structure or ground state is in some doubt; see the notes after the results.", "values": {"plasma_frequency_eV": 4.05, "rms_fermi_velocity_1e5_m_per_s": 4.83, "resistivity_times_mean_free_path_1e-16_ohm_m2": 15.4, "lowest_plasma_frequency_eV": 3.43, "highest_plasma_frequency_eV": 4.39, "resistivity_times_mean_free_path_along_best_axis_1e-16_ohm_m2": 12.5, "resistivity_times_mean_free_path_along_worst_axis_1e-16_ohm_m2": 22.4}, "structure": {"cell": {"a": 6.942, "b": 4.419, "c": 7.605}, "sites": [["Y", "4c", 0.0126, 0.25, 0.2008], ["Pt", "4c", 0.281, 0.25, 0.9052], ["Ga", "4c", 0.1761, 0.25, 0.5777]], "relaxed_in": "r²SCAN", "starting_structure": "a calculated one from the Materials Project"}, "ground_state": {"method": "r²SCAN", "program": "dft", "energy_above_hull_meV_per_atom": 0, "magnetic_order": "none"}, "notes_on_the_results": {"notes": ["The plasma frequency is 4.39 eV along a, 4.27 along b and 3.43 along c, with a root mean square of 4.05.", "The resistivity times λ is 12.5 × 10⁻¹⁶ Ω m² along a, 14.2 along b and 22.4 along c, with a harmonic mean of 15.4.", "The remaining notes are on the crystal's structure and ground state.", "Learned potentials relaxed some other structures of this formula and put them higher, and DFT didn't calculate them, so one may still be lower."]}, "run_times": {"this_property": ["r²SCAN single point with band energies, 7 runs (12 atoms, 192 k-points): from 7 s (bands at 69 k-points) to 44 s (bands at 1,001 k-points) on 16 vCPUs (AMD EPYC), summing to 2.3 min.", "BoltzTraP2, band interpolation and Boltzmann transport, 4 runs (12 atoms, 8 bands): from 3 s (69 irreducible k-points) to 11 s (1,001 irreducible k-points) on 4 vCPUs (AMD EPYC), summing to 23 s.", "Together these used 38 vCPU-minutes."]}}